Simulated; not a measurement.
{"formula": "MgRh3In2", "space_group": "P-3m1", "property": "electric field gradients and quadrupole couplings", "method": {"name": "r²SCAN", "program": "dft", "known_error": "In our tests on 74 crystals, 83 quadrupole couplings of various elements lay typically 10% from the measured ones, and within 25% four times in five, though small ones can be far off."}, "notes": ["The gradients are for atoms at rest. Vzz is the tensor's principal value of largest size. A coupling is the size of eQVzz/h, for the isotope's tabulated quadrupole moment Q (Stone, IAEA, INDC(NDS)-0833, 2021). A site's number counts its element's sites in the structure's order.", "Spin–orbit coupling is left out, which can move the gradients at and beside In. In our tests it moved some heavy elements' by next to nothing, and Bi's in Bi₂Se₃ by over half."], "caution": "Some of these results are doubtful; see the notes after them.", "structure": {"cell": {"a": 4.482, "c": 5.473}, "sites": [["Mg", "1a", 0, 0, 0], ["Rh", "1b", 0, 0, 0.5], ["Rh", "2d", "1/3", "2/3", 0.172], ["In", "2d", "1/3", "2/3", 0.6776]], "relaxed_in": "r²SCAN", "starting_structure": "a guess, made by putting other elements into another crystal's structure, and relaxing or resizing it with learned potentials"}, "values": {"sites": {"Mg": {"Vzz_1e21_V_per_m2": -0.02}, "Rh1": {"Vzz_1e21_V_per_m2": -0.84, "asymmetry": 0.0}, "Rh2": {"Vzz_1e21_V_per_m2": 0.65, "asymmetry": 0.0}, "In": {"Vzz_1e21_V_per_m2": 0.1, "asymmetry": 0.0, "Vzz_axis": "along c (towards a neighbouring Rh)", "isotope": "115In", "quadrupole_coupling_size_MHz": 1.77, "highest_NQR_line_MHz": 0.296}}}, "ground_state": {"method": "r²SCAN", "program": "dft", "energy_above_hull_meV_per_atom": 0, "magnetic_order": "none"}, "notes_on_the_results": {"notes": ["By Löwdin's projections, In's p orbital along the axis of Vzz holds 0.77 electrons, and the two across it 0.77 each on average. These counts move charge from anions to cations, so they compare only between sites with like neighbours, and to about 0.03 electron. In our tests an imbalance of under 0.2 electron followed the gradient poorly.", "At Mg, Rh1 and Rh2, a coarser mesh of k-points may change the gradient by up to a quarter, or by 0.04 × 10²¹ V/m² where it is small.", "At Mg the asymmetry comes out as 0.00, and 25Mg's coupling and highest NQR line as 0.097 and 0.029 MHz. Only Vzz is given as a value, and it shows only that the gradient is near zero, since in a metal so small a one may be mostly the k-mesh's noise.", "The remaining notes are on the crystal's structure and ground state.", "Learned potentials relaxed some other structures of this formula and put them higher, and DFT didn't calculate them, so one may still be lower."]}, "run_times": {"this_property": ["r²SCAN single point with electric field gradients (6 atoms, 3,888 k-points): 10 s on 16 vCPUs (AMD EPYC).", "r²SCAN single point with electric field gradients (6 atoms, 2,304 k-points): 20 s on 4 vCPUs (AMD EPYC).", "r²SCAN single point (6 atoms, 972 k-points): 14 s on 4 vCPUs (AMD EPYC).", "Together these used 4.9 vCPU-minutes."]}}